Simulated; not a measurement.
{"material": "amorphous BTbO₃ on GaAs", "family": "amorphous insulators on silicon, germanium and other cubic channels", "design": {"channel": "GaAs", "host": "B", "guest": "Tb", "share": 0.5, "nitrogen": 0}, "what": "one periodic stack of amorphous BTbO₃ and GaAs(001), with two interfaces", "formula": "Ga48Tb28As40B28O96", "method": "A stack is periodic, with two abrupt interfaces on GaAs(001), and has no native oxide, interlayer, hydrogen or fixed charge. Both of the channel's faces end in Ga. The insulator has just enough extra anions to take the electrons of the faces' cut bonds. The insulator was melted and quenched between the faces by the learned potential PET-MAD, with every mass set to 25 u, under restraints that keep the channel whole, its back bonds free of anions, the anions apart and the film unpolarised. Then r²SCAN relaxed it for up to about eight steps at one k-point, with the channel's inner planes held, and lined up the two sides by the potentials at their atoms. The insulator's edges are medians over 6 cells of the glass alone, which PET-MAD quenched and r²SCAN relaxed. They are from PBE0 with 1/ε∞ of exact exchange, in one snapshot of PET-MAD's zero-point and 300 K vibrations. The channel's edges are HSE06's at r²SCAN's lattice, with the valence edge raised as spin–orbit coupling raises r²SCAN's. The code is our DFT code, but for the channel's lattice and spin–orbit shift and the glass's ε∞, which are VASP's.", "check_against_measurements": {"summary": "This method failed its check, against internal photoemission from one group on 12 channels and photoemission from seven groups on silicon. Between channels, a change in the insulator's conduction edge over the channel's valence edge was 0.68 eV off (root mean square), where 0.5 was allowed and predicting no change gives 0.70. A change of insulator was 0.69 eV off for electrons, against 0.64, and 0.87 for holes, against 0.92. Without silica, both were about twice as far off as predicting no change. Against internal photoemission, the conduction edges of insulators other than silica lay 0.5 eV too low on silicon, on average, and 0.5 eV too high on germanium. Barriers for holes were 0.7 eV too high on average, and Al₂O₃'s and HfO₂'s on silicon 0.9 to 2.3 eV too high. Nine of the alloy channels weren't compared, SiGe among them. The channel's gap, which the barrier for electrons subtracts, is unchecked, as are the density, the permittivity and the bonds.", "properties": {}}, "known_limit": "Where our DFT code holds a lanthanide's 4f shell in the core, it uses pslibrary's PAW files with an added f projector. That projector was set by agreement with VASP, so a repeat in VASP isn't wholly independent.", "caveats": ["The potential feels no long-range field, and it sets where the ions near the interface end up, and so the interface's dipole. Melting eight pairs again in r²SCAN moved their mean barriers by up to 0.7 eV, and the standard errors leave that out.", "A stack has a gap if r²SCAN gives it over 0.3 eV at its one k-point. The others are averaged in, and the mean is unsound if they are the majority.", "The learned potential treated Tb as Y. DFT has Tb with its 4f shell in the core, so the edges leave out any 4f levels.", "By our own rule, a cell is partly crystallised if its cations' strongest Bragg peak is over half a perfect crystal's. Glassy ones have 0.15 to 0.4 of it, and some lie between.", "The hybrid's gaps of these glasses can miss those of real films by about 2 eV either way. Silica's is 9.9 eV against a measured 8.9 (Afanas'ev and Stesmans, 2000)."], "this_stack": {"electron_barrier_ev": 2.17, "hole_barrier_ev": 3.758, "r2scan_gap_at_one_k_point_ev": 1.866}, "mean_of_all_stacks": {"electron_barrier_ev": 2.703, "hole_barrier_ev": 3.222, "percent_with_a_gap": 100.0}, "partly_crystallised": false, "strongest_bragg_peak_of_the_cations": 0.149, "mean_atom_of_the_channel_faces": {"bonds_to_insulator_anions": 2.125, "bonds_to_insulator_cations": 0.0, "bonds_along_the_face": 0.0, "share_with_under_four_bonds": 0.0}, "largest_force_left_ev_angstrom": 0.084, "quench_ps": 13.8, "structure_from_learned_potential": {"lattice_angstrom": [[11.336, 0.0, 0.0], [0.0, 11.336, 0.0], [0.0, 0.0, 30.982]], "sites_fractional": [["Ga", 0.98, 0.9852, 0.4584], ["Ga", 0.2772, 0.2757, 0.4664], ["Ga", 0.0519, 0.5393, 0.4613], ["Ga", 0.2568, 0.7429, 0.4583], ["Ga", 0.4574, 0.9711, 0.4555], ["Ga", 0.7459, 0.2489, 0.453], ["Ga", 0.4969, 0.4906, 0.4748], ["Ga", 0.7627, 0.7862, 0.4495], ["As", 0.1354, 0.3795, 0.4169], ["As", 0.3682, 0.1311, 0.4154], ["As", 0.1272, 0.8759, 0.4151], ["As", 0.3874, 0.6172, 0.4161], ["As", 0.6239, 0.3881, 0.4145], ["As", 0.8789, 0.1255, 0.4102], ["As", 0.615, 0.8844, 0.4077], ["As", 0.8847, 0.631, 0.4153], ["Ga", 0.0042, 0.2539, 0.3674], ["Ga", 0.2468, 0.0033, 0.3676], ["Ga", 0.0042, 0.7542, 0.3668], ["Ga", 0.2573, 0.5015, 0.368], ["Ga", 0.5051, 0.2537, 0.3686], ["Ga", 0.7512, 0.0047, 0.3647], ["Ga", 0.499, 0.7452, 0.3663], ["Ga", 0.7528, 0.5036, 0.3679], ["As", 0.125, 0.125, 0.3202], ["As", 0.375, 0.375, 0.3202], ["As", 0.125, 0.625, 0.3202], ["As", 0.375, 0.875, 0.3202], ["As", 0.625, 0.125, 0.3202], ["As", 0.875, 0.375, 0.3202], ["As", 0.625, 0.625, 0.3202], ["As", 0.875, 0.875, 0.3202], ["Ga", 0.0, 0.0, 0.2744], ["Ga", 0.25, 0.25, 0.2744], ["Ga", 0.0, 0.5, 0.2744], ["Ga", 0.25, 0.75, 0.2744], ["Ga", 0.5, 0.0, 0.2744], ["Ga", 0.75, 0.25, 0.2744], ["Ga", 0.5, 0.5, 0.2744], ["Ga", 0.75, 0.75, 0.2744], ["As", 0.125, 0.375, 0.2287], ["As", 0.375, 0.125, 0.2287], ["As", 0.125, 0.875, 0.2287], ["As", 0.375, 0.625, 0.2287], ["As", 0.625, 0.375, 0.2287], ["As", 0.875, 0.125, 0.2287], ["As", 0.625, 0.875, 0.2287], ["As", 0.875, 0.625, 0.2287], ["Ga", 0.0, 0.25, 0.183], ["Ga", 0.25, 0.0, 0.183], ["Ga", 0.0, 0.75, 0.183], ["Ga", 0.25, 0.5, 0.183], ["Ga", 0.5, 0.25, 0.183], ["Ga", 0.75, 0.0, 0.183], ["Ga", 0.5, 0.75, 0.183], ["Ga", 0.75, 0.5, 0.183], ["As", 0.125, 0.125, 0.1372], ["As", 0.375, 0.375, 0.1372], ["As", 0.125, 0.625, 0.1372], ["As", 0.375, 0.875, 0.1372], ["As", 0.625, 0.125, 0.1372], ["As", 0.875, 0.375, 0.1372], ["As", 0.625, 0.625, 0.1372], ["As", 0.875, 0.875, 0.1372], ["Ga", 0.9979, 0.0004, 0.0905], ["Ga", 0.2514, 0.2511, 0.0896], ["Ga", 0.0063, 0.4924, 0.0915], ["Ga", 0.2428, 0.7549, 0.0919], ["Ga", 0.5078, 0.9941, 0.0904], ["Ga", 0.7478, 0.2514, 0.0886], ["Ga", 0.4977, 0.5, 0.0914], ["Ga", 0.7464, 0.7547, 0.0933], ["As", 0.1357, 0.3831, 0.0425], ["As", 0.3853, 0.1249, 0.0445], ["As", 0.1214, 0.8783, 0.043], ["As", 0.3559, 0.6185, 0.0481], ["As", 0.6242, 0.3825, 0.0426], ["As", 0.8769, 0.1214, 0.0399], ["As", 0.6388, 0.8789, 0.0451], ["As", 0.8763, 0.6239, 0.0506], ["Ga", 0.0335, 0.228, 0.0017], ["Ga", 0.2441, 0.0152, 0.0002], ["Ga", 0.9843, 0.7504, 0.0016], ["Ga", 0.2748, 0.5093, 0.9844], ["Ga", 0.4855, 0.2709, 0.9966], ["Ga", 0.8195, 0.9964, 0.9783], ["Ga", 0.4994, 0.7387, 0.0147], ["Ga", 0.7233, 0.5458, 0.0027], ["O", 0.3186, 0.4597, 0.7365], ["O", 0.7313, 0.2207, 0.8732], ["O", 0.372, 0.3763, 0.9698], ["O", 0.1381, 0.8458, 0.8721], ["O", 0.4157, 0.1806, 0.5726], ["Tb", 0.213, 0.2843, 0.9295], ["Tb", 0.0375, 0.885, 0.8005], ["O", 0.2178, 0.9365, 0.677], ["O", 0.4186, 0.7916, 0.7602], ["B", 0.1, 0.1504, 0.8342], ["O", 0.0085, 0.0439, 0.5127], ["O", 0.0068, 0.2949, 0.9467], ["O", 0.383, 0.9074, 0.82], ["Tb", 0.9691, 0.8608, 0.9096], ["O", 0.5766, 0.6656, 0.8915], ["O", 0.4493, 0.6103, 0.528], ["B", 0.0507, 0.5358, 0.8377], ["O", 0.9006, 0.0281, 0.6759], ["Tb", 0.3815, 0.5174, 0.6698], ["O", 0.9249, 0.1003, 0.6039], ["O", 0.4751, 0.2284, 0.7024], ["O", 0.6459, 0.4139, 0.8737], ["O", 0.3539, 0.5474, 0.595], ["Tb", 0.9597, 0.4945, 0.9347], ["O", 0.052, 0.7026, 0.9493], ["Tb", 0.5849, 0.0959, 0.9044], ["O", 0.9045, 0.4043, 0.6978], ["Tb", 0.3639, 0.8689, 0.6318], ["Tb", 0.8001, 0.5867, 0.5258], ["Tb", 0.9754, 0.3309, 0.7647], ["Tb", 0.6599, 0.6407, 0.6377], ["O", 0.2745, 0.191, 0.6834], ["B", 0.4156, 0.79, 0.7154], ["O", 0.946, 0.869, 0.5797], ["O", 0.7559, 0.9927, 0.6213], ["B", 0.8986, 0.5214, 0.6848], ["B", 0.4122, 0.9004, 0.9403], ["O", 0.9966, 0.5942, 0.8729], ["O", 0.0013, 0.2093, 0.8219], ["O", 0.1762, 0.7791, 0.629], ["O", 0.3957, 0.0726, 0.7491], ["O", 0.1083, 0.4614, 0.7266], ["O", 0.8608, 0.8328, 0.9732], ["O", 0.898, 0.9656, 0.8492], ["O", 0.2218, 0.8671, 0.771], ["B", 0.0543, 0.392, 0.5733], ["O", 0.3776, 0.8422, 0.4818], ["O", 0.5367, 0.9943, 0.5088], ["O", 0.6748, 0.1136, 0.5471], ["Tb", 0.9317, 0.2702, 0.6431], ["O", 0.4548, 0.9431, 0.9022], ["Tb", 0.3437, 0.3569, 0.5619], ["O", 0.4546, 0.7302, 0.59], ["Tb", 0.836, 0.9891, 0.5446], ["O", 0.6837, 0.5344, 0.5796], ["O", 0.6359, 0.4669, 0.5112], ["O", 0.8503, 0.897, 0.4796], ["Tb", 0.2752, 0.9929, 0.8727], ["O", 0.1599, 0.4782, 0.9387], ["B", 0.3891, 0.0749, 0.5902], ["Tb", 0.1266, 0.1148, 0.5596], ["O", 0.6298, 0.1493, 0.4728], ["O", 0.6926, 0.9766, 0.9421], ["Tb", 0.1067, 0.6071, 0.601], ["B", 0.6129, 0.0911, 0.5098], ["B", 0.4067, 0.241, 0.8726], ["O", 0.924, 0.7455, 0.7952], ["O", 0.7933, 0.8024, 0.8763], ["B", 0.3798, 0.2501, 0.6747], ["O", 0.8447, 0.2772, 0.4997], ["B", 0.7147, 0.8709, 0.6164], ["Tb", 0.5987, 0.1928, 0.6049], ["O", 0.5985, 0.6414, 0.8162], ["O", 0.5886, 0.6257, 0.9824], ["Tb", 0.6769, 0.7728, 0.9382], ["B", 0.5941, 0.884, 0.6912], ["B", 0.8954, 0.7713, 0.5944], ["O", 0.367, 0.3575, 0.874], ["O", 0.0744, 0.2119, 0.6963], ["O", 0.6769, 0.8528, 0.5733], ["O", 0.8501, 0.379, 0.8932], ["O", 0.1629, 0.0707, 0.8104], ["B", 0.1376, 0.8566, 0.66], ["B", 0.333, 0.8546, 0.7851], ["Tb", 0.7011, 0.3926, 0.705], ["B", 0.4797, 0.1513, 0.7378], ["O", 0.1875, 0.5283, 0.6598], ["O", 0.5308, 0.4485, 0.7894], ["B", 0.1608, 0.2137, 0.6652], ["Tb", 0.1973, 0.6539, 0.9002], ["O", 0.3861, 0.3815, 0.4917], ["Tb", 0.2049, 0.0551, 0.7353], ["B", 0.4157, 0.6251, 0.5702], ["O", 0.3888, 0.3303, 0.6437], ["B", 0.9786, 0.9543, 0.6969], ["O", 0.6209, 0.842, 0.6501], ["O", 0.2269, 0.2269, 0.5196], ["O", 0.9228, 0.6602, 0.5782], ["O", 0.4918, 0.2, 0.8457], ["O", 0.0156, 0.98, 0.7374], ["Tb", 0.4922, 0.496, 0.9202], ["Tb", 0.5573, 0.9599, 0.783], ["B", 0.6118, 0.5387, 0.7901], ["O", 0.9472, 0.464, 0.5049], ["Tb", 0.5376, 0.7977, 0.5274], ["O", 0.4141, 0.5972, 0.8529], ["Tb", 0.3387, 0.4554, 0.8114], ["O", 0.3465, 0.6075, 0.9415], ["Tb", 0.9266, 0.1854, 0.8923], ["O", 0.7363, 0.2722, 0.6489], ["O", 0.7965, 0.581, 0.9512], ["B", 0.788, 0.9106, 0.8524], ["O", 0.296, 0.9344, 0.9499], ["O", 0.468, 0.8904, 0.6963], ["O", 0.1468, 0.6481, 0.4879], ["O", 0.5504, 0.3695, 0.5734], ["O", 0.1572, 0.4448, 0.5635], ["O", 0.5659, 0.2389, 0.9479], ["O", 0.5804, 0.1519, 0.7622], ["O", 0.7189, 0.5286, 0.7722], ["O", 0.0027, 0.2999, 0.5486], ["Tb", 0.8254, 0.6255, 0.8255], ["B", 0.526, 0.6416, 0.853], ["Tb", 0.6443, 0.2875, 0.8087], ["O", 0.139, 0.2263, 0.6229], ["O", 0.4729, 0.0321, 0.6191], ["O", 0.1935, 0.3356, 0.7773], ["O", 0.3755, 0.7096, 0.6883], ["O", 0.9362, 0.0365, 0.9368], ["O", 0.172, 0.5406, 0.8378], ["B", 0.8661, 0.0318, 0.6333], ["O", 0.787, 0.2984, 0.764], ["O", 0.4811, 0.8286, 0.9641], ["B", 0.739, 0.3439, 0.8836], ["O", 0.9752, 0.4853, 0.8091], ["O", 0.6585, 0.9056, 0.7256], ["B", 0.6174, 0.4533, 0.5553], ["O", 0.3559, 0.1632, 0.901], ["O", 0.6879, 0.7132, 0.4958], ["B", 0.1026, 0.5266, 0.689], ["O", 0.1277, 0.1562, 0.8784], ["O", 0.0224, 0.8594, 0.6737], ["O", 0.1664, 0.1462, 0.9786], ["O", 0.9899, 0.4311, 0.6077], ["B", 0.9306, 0.3439, 0.515], ["O", 0.2875, 0.0098, 0.5839], ["O", 0.791, 0.5634, 0.6783], ["O", 0.684, 0.9571, 0.8378], ["O", 0.8063, 0.7787, 0.626], ["O", 0.0, 0.5866, 0.6793], ["B", 0.2107, 0.4132, 0.7446], ["O", 0.5676, 0.5167, 0.6778]]}, "structure_after_r2scan": {"lattice_angstrom": [[11.336, 0.0, 0.0], [0.0, 11.336, 0.0], [0.0, 0.0, 30.982]], "sites_fractional": [["Ga", 0.9799, 0.9862, 0.4593], ["Ga", 0.2693, 0.276, 0.4603], ["Ga", 0.0431, 0.5373, 0.4586], ["Ga", 0.2543, 0.7376, 0.4569], ["Ga", 0.4544, 0.9666, 0.4554], ["Ga", 0.7447, 0.2367, 0.4531], ["Ga", 0.505, 0.4705, 0.4607], ["Ga", 0.7585, 0.792, 0.4502], ["As", 0.1288, 0.3813, 0.4136], ["As", 0.366, 0.1264, 0.4145], ["As", 0.126, 0.8754, 0.4154], ["As", 0.3881, 0.6153, 0.4142], ["As", 0.6321, 0.373, 0.4096], ["As", 0.8805, 0.123, 0.4095], ["As", 0.6115, 0.8853, 0.4073], ["As", 0.8799, 0.6348, 0.4152], ["Ga", 0.0027, 0.2533, 0.3664], ["Ga", 0.2453, 0.0006, 0.367], ["Ga", 0.0036, 0.7545, 0.3668], ["Ga", 0.2555, 0.5017, 0.3667], ["Ga", 0.5, 0.2465, 0.3669], ["Ga", 0.7503, 0.0036, 0.3647], ["Ga", 0.4985, 0.7452, 0.3655], ["Ga", 0.7556, 0.5057, 0.3669], ["As", 0.125, 0.125, 0.3202], ["As", 0.375, 0.375, 0.3202], ["As", 0.125, 0.625, 0.3202], ["As", 0.375, 0.875, 0.3202], ["As", 0.625, 0.125, 0.3202], ["As", 0.875, 0.375, 0.3202], ["As", 0.625, 0.625, 0.3202], ["As", 0.875, 0.875, 0.3202], ["Ga", 0.0, 0.0, 0.2744], ["Ga", 0.25, 0.25, 0.2744], ["Ga", 0.0, 0.5, 0.2744], ["Ga", 0.25, 0.75, 0.2744], ["Ga", 0.5, 0.0, 0.2744], ["Ga", 0.75, 0.25, 0.2744], ["Ga", 0.5, 0.5, 0.2744], ["Ga", 0.75, 0.75, 0.2744], ["As", 0.125, 0.375, 0.2287], ["As", 0.375, 0.125, 0.2287], ["As", 0.125, 0.875, 0.2287], ["As", 0.375, 0.625, 0.2287], ["As", 0.625, 0.375, 0.2287], ["As", 0.875, 0.125, 0.2287], ["As", 0.625, 0.875, 0.2287], ["As", 0.875, 0.625, 0.2287], ["Ga", 0.0, 0.25, 0.183], ["Ga", 0.25, 0.0, 0.183], ["Ga", 0.0, 0.75, 0.183], ["Ga", 0.25, 0.5, 0.183], ["Ga", 0.5, 0.25, 0.183], ["Ga", 0.75, 0.0, 0.183], ["Ga", 0.5, 0.75, 0.183], ["Ga", 0.75, 0.5, 0.183], ["As", 0.125, 0.125, 0.1372], ["As", 0.375, 0.375, 0.1372], ["As", 0.125, 0.625, 0.1372], ["As", 0.375, 0.875, 0.1372], ["As", 0.625, 0.125, 0.1372], ["As", 0.875, 0.375, 0.1372], ["As", 0.625, 0.625, 0.1372], ["As", 0.875, 0.875, 0.1372], ["Ga", 0.9975, 0.0005, 0.0908], ["Ga", 0.2529, 0.2498, 0.0894], ["Ga", 0.0065, 0.4917, 0.0918], ["Ga", 0.2426, 0.7547, 0.0923], ["Ga", 0.5084, 0.9937, 0.0902], ["Ga", 0.7479, 0.2511, 0.0893], ["Ga", 0.4973, 0.5006, 0.0917], ["Ga", 0.7476, 0.7538, 0.093], ["As", 0.134, 0.3806, 0.0424], ["As", 0.3856, 0.1226, 0.0432], ["As", 0.119, 0.8756, 0.0434], ["As", 0.3539, 0.6175, 0.0486], ["As", 0.6231, 0.381, 0.043], ["As", 0.8726, 0.1202, 0.0411], ["As", 0.6386, 0.8772, 0.0444], ["As", 0.8745, 0.619, 0.0501], ["Ga", 0.0287, 0.2239, 0.0028], ["Ga", 0.2408, 0.0117, 0.0007], ["Ga", 0.9804, 0.7485, 0.0023], ["Ga", 0.2683, 0.5074, 0.986], ["Ga", 0.4832, 0.2731, 0.9965], ["Ga", 0.8112, 0.9926, 0.9807], ["Ga", 0.4967, 0.7364, 0.0149], ["Ga", 0.7192, 0.5437, 0.0022], ["O", 0.3107, 0.4566, 0.7383], ["O", 0.7234, 0.2178, 0.8727], ["O", 0.3658, 0.3747, 0.9714], ["O", 0.1305, 0.8464, 0.8719], ["O", 0.3828, 0.2028, 0.5746], ["Tb", 0.2082, 0.2833, 0.9323], ["Tb", 0.0274, 0.8907, 0.8013], ["O", 0.2059, 0.9495, 0.6778], ["O", 0.4032, 0.7889, 0.7609], ["B", 0.0938, 0.1522, 0.8358], ["O", 0.0043, 0.0521, 0.5127], ["O", 0.0002, 0.2929, 0.9482], ["O", 0.368, 0.8987, 0.8218], ["Tb", 0.9644, 0.86, 0.9113], ["O", 0.5775, 0.6592, 0.8916], ["O", 0.4234, 0.609, 0.5347], ["B", 0.0469, 0.5316, 0.8381], ["O", 0.8881, 0.0467, 0.6767], ["Tb", 0.3723, 0.5203, 0.672], ["O", 0.9178, 0.1073, 0.6037], ["O", 0.4717, 0.2228, 0.7099], ["O", 0.6401, 0.4115, 0.8709], ["O", 0.3251, 0.5595, 0.6005], ["Tb", 0.953, 0.4926, 0.9362], ["O", 0.0472, 0.701, 0.9495], ["Tb", 0.576, 0.0991, 0.906], ["O", 0.8973, 0.4113, 0.6991], ["Tb", 0.3524, 0.8816, 0.6328], ["Tb", 0.7975, 0.5921, 0.5248], ["Tb", 0.966, 0.3289, 0.7652], ["Tb", 0.6501, 0.6504, 0.635], ["O", 0.2705, 0.2055, 0.686], ["B", 0.3986, 0.7885, 0.7161], ["O", 0.9316, 0.8721, 0.5749], ["O", 0.7509, 0.9977, 0.6202], ["B", 0.8923, 0.5269, 0.6842], ["B", 0.4087, 0.897, 0.9402], ["O", 0.9941, 0.5883, 0.8737], ["O", 0.9934, 0.2077, 0.8231], ["O", 0.1635, 0.7899, 0.6309], ["O", 0.3874, 0.0616, 0.7517], ["O", 0.1003, 0.4667, 0.7321], ["O", 0.8554, 0.8304, 0.9744], ["O", 0.8906, 0.9689, 0.8513], ["O", 0.2087, 0.8706, 0.7703], ["B", 0.0405, 0.4013, 0.573], ["O", 0.3723, 0.8378, 0.4809], ["O", 0.5241, 0.9932, 0.51], ["O", 0.6508, 0.1232, 0.5498], ["Tb", 0.9217, 0.2759, 0.6443], ["O", 0.4511, 0.9397, 0.902], ["Tb", 0.3309, 0.3825, 0.5516], ["O", 0.445, 0.7335, 0.5953], ["Tb", 0.8258, 0.0039, 0.544], ["O", 0.6659, 0.5476, 0.5747], ["O", 0.6223, 0.48, 0.5057], ["O", 0.8461, 0.9041, 0.479], ["Tb", 0.2678, 0.9912, 0.8744], ["O", 0.1536, 0.477, 0.939], ["B", 0.3685, 0.0942, 0.5922], ["Tb", 0.1234, 0.1307, 0.5584], ["O", 0.6272, 0.1395, 0.473], ["O", 0.6865, 0.9791, 0.9427], ["Tb", 0.0999, 0.6107, 0.6064], ["B", 0.5995, 0.0911, 0.5116], ["B", 0.3953, 0.2376, 0.8747], ["O", 0.917, 0.7466, 0.7964], ["O", 0.7902, 0.8014, 0.8774], ["B", 0.3836, 0.2523, 0.6802], ["O", 0.8354, 0.269, 0.5016], ["B", 0.7073, 0.8778, 0.6167], ["Tb", 0.5733, 0.2196, 0.6064], ["O", 0.5945, 0.638, 0.8161], ["O", 0.5815, 0.6196, 0.9824], ["Tb", 0.6727, 0.7697, 0.9392], ["B", 0.5853, 0.8783, 0.6934], ["B", 0.8858, 0.7766, 0.5929], ["O", 0.3513, 0.3516, 0.8763], ["O", 0.0688, 0.2215, 0.698], ["O", 0.6624, 0.8567, 0.5748], ["O", 0.8407, 0.3753, 0.8953], ["O", 0.1573, 0.0729, 0.8119], ["B", 0.125, 0.8704, 0.661], ["B", 0.3178, 0.8528, 0.7856], ["Tb", 0.6914, 0.4055, 0.7055], ["B", 0.4748, 0.1379, 0.7424], ["O", 0.1744, 0.5108, 0.6626], ["O", 0.5332, 0.4452, 0.7865], ["B", 0.1563, 0.2255, 0.667], ["Tb", 0.1921, 0.6498, 0.9011], ["O", 0.3839, 0.3811, 0.4825], ["Tb", 0.1954, 0.0674, 0.7377], ["B", 0.3952, 0.6321, 0.5761], ["O", 0.4119, 0.33, 0.6498], ["B", 0.9658, 0.9711, 0.6976], ["O", 0.6146, 0.851, 0.6512], ["O", 0.2142, 0.2435, 0.5142], ["O", 0.9156, 0.6634, 0.579], ["O", 0.4753, 0.1994, 0.8451], ["O", 0.0034, 0.9924, 0.7383], ["Tb", 0.4912, 0.4903, 0.9234], ["Tb", 0.5484, 0.9423, 0.7873], ["B", 0.6114, 0.5384, 0.7886], ["O", 0.9337, 0.4587, 0.5006], ["Tb", 0.5265, 0.7914, 0.529], ["O", 0.4157, 0.5848, 0.8542], ["Tb", 0.3379, 0.4467, 0.8129], ["O", 0.3419, 0.6024, 0.9422], ["Tb", 0.9193, 0.1823, 0.8944], ["O", 0.724, 0.2861, 0.6483], ["O", 0.789, 0.5857, 0.9502], ["B", 0.7823, 0.911, 0.8548], ["O", 0.2923, 0.9305, 0.95], ["O", 0.4585, 0.8847, 0.6967], ["O", 0.1429, 0.6421, 0.4841], ["O", 0.531, 0.386, 0.5679], ["O", 0.1404, 0.4568, 0.5616], ["O", 0.5619, 0.2575, 0.9454], ["O", 0.5763, 0.1299, 0.7661], ["O", 0.7179, 0.5375, 0.7696], ["O", 0.9917, 0.3058, 0.5493], ["Tb", 0.8197, 0.6245, 0.8271], ["B", 0.5257, 0.6329, 0.8538], ["Tb", 0.6365, 0.2772, 0.8084], ["O", 0.1326, 0.2354, 0.6248], ["O", 0.4522, 0.0576, 0.6222], ["O", 0.1885, 0.3246, 0.7768], ["O", 0.3491, 0.7129, 0.6895], ["O", 0.9302, 0.035, 0.9395], ["O", 0.1683, 0.536, 0.8371], ["B", 0.8566, 0.0418, 0.6334], ["O", 0.7757, 0.3007, 0.7626], ["O", 0.4778, 0.8253, 0.9641], ["B", 0.7312, 0.3417, 0.8831], ["O", 0.9687, 0.4828, 0.8099], ["O", 0.6468, 0.8872, 0.7292], ["B", 0.5985, 0.4697, 0.5494], ["O", 0.3548, 0.1591, 0.9051], ["O", 0.6842, 0.7215, 0.4967], ["B", 0.0937, 0.5239, 0.6931], ["O", 0.1227, 0.1587, 0.8796], ["O", 0.0084, 0.8788, 0.6727], ["O", 0.1597, 0.1405, 0.9793], ["O", 0.9773, 0.4375, 0.6079], ["B", 0.92, 0.3418, 0.5145], ["O", 0.2764, 0.0178, 0.5834], ["O", 0.7869, 0.5651, 0.6723], ["O", 0.6771, 0.9551, 0.8408], ["O", 0.7998, 0.7861, 0.6255], ["O", 0.9957, 0.5918, 0.6823], ["B", 0.2031, 0.41, 0.7469], ["O", 0.5594, 0.5365, 0.6792]]}, "definitions": "The barrier for holes is the channel's valence edge less the insulator's, and that for electrons is the insulator's conduction edge less the channel's. By our own rule, the glass's valence edge passes over one filled level for every 20 anions, which in oxides usually puts it 0.2 to 0.7 eV under the highest, and with nitrogen can put it further. Its conduction edge passes over up to as many empty levels that are spread over fewer than ten atoms.", "run_times": ["r²SCAN and HSE06 on the channel's crystal in our DFT code (8 atoms): 46 s on 16 vCPUs (Intel Xeon).", "melt, quench and vibrations of the glass with PET-MAD, 6 runs (110 atoms): 1,417 to 1,731 s each on 4 vCPUs (Intel Xeon).", "r²SCAN relaxation of the glass in our DFT code, 6 runs (110 atoms): 133 to 554 s each on 16 vCPUs (AMD EPYC, Intel Xeon).", "levels of the glass in our DFT code, once with HSE06 and twice with dielectric-dependent PBE0, 6 runs (110 atoms): 217 to 412 s each on 16 vCPUs (AMD EPYC).", "melt and quench of the insulator on the channel with PET-MAD, 10 runs (240 atoms): 623 to 1,440 s each on 16 vCPUs (AMD EPYC, Intel Xeon).", "r²SCAN relaxation of the stack in our DFT code, 10 runs (240 atoms): 239 to 449 s each on 16 vCPUs (AMD EPYC)."]}